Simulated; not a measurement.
{"material": "amorphous SiO₂/largely crystalline HfO₂ with an oxide layer of 75% Sn and 25% Ce", "family": "dipole layers between amorphous silica and largely crystalline hafnia", "design": {"dopant": "Sn", "codopant": "Ce", "share": 25}, "added_cations_1e14_per_cm2": {"Ce": 1.81, "Sn": 5.44}, "method": "Learned potentials made this structure. NEP89 quenched the two films, and PET-MAD relaxed them, and then, with every mass set to 25 u, melted the middle of the stack at 5000 K, held it at 3200 K for 4.5 ps, cooled it to 1400 K in 9 ps and then to 100 K, and relaxed it. r²SCAN at 500 eV (PAW, Γ point, dipole correction) then relaxed it for up to 12 steps, towards 0.12 eV/Å. Atoms tagged 0 stayed where the potentials put them, and those tagged 2 moved as one body. The undoped stacks' and crystalline oxides' values were calculated beforehand in the DFT code, with the same PAW files. A threshold shift is the vacuum step of a blank, which is the same stack with a layer of HfO₂, less this stack's.", "check_against_measurements": "This method missed its check: for six elements, differences between mean shifts were 0.32 V off, where 0.25 was allowed and predicting no change gives 0.44. That supports a large change's direction, and not its size. The other quantities are unchecked. No measured shift was compared for Ce. No measured shift was compared for Sn.", "limits": "There is no silicon channel, gate metal or fixed charge, and the layer was put at the interface by hand. The potentials have no explicit long-range electrostatics. PET-MAD's energies favour large dipoles more than r²SCAN's do, so it probably exaggerates differences between layers. The slab's free faces can set its gap. The melt's height is fixed by an assumed volume for each oxide, which the added thickness mostly repeats.", "note": "This is one small glass. Its step scatters from glass to glass by 0.6 to 1.2 V, depending on the layer, so only the mean of many is a prediction. A state's shares are as the DFT code divides it among the atoms, and another division would give other shares.", "zero_of_the_shifts": "The blank only adds HfO₂ to HfO₂, which should shift nothing, yet its vacuum step lies 0.26 ± 0.05 V from that of the stack with no layer, for an unknown cause. So the zero of these shifts is unsure by about that much, and those from the blank were mostly more negative than the measured ones. This layer's mean shift is negative from the blank and positive from the stack with no layer, so the calculation doesn't show which way it moves a threshold.", "threshold_shift_of_all_cells_V": {"mean": -0.17, "standard_error": 0.061, "cells": 120, "mean_from_the_stack_with_no_layer": 0.108}, "r2SCAN": {"vacuum_step_hafnia_less_silica_eV": -1.972, "slab_gap_eV": 1.264, "highest_filled_state_shares": {"O": 0.96, "Si": 0.0, "Hf": 0.04, "Sn": 0.01, "Ce": 0.0}, "lowest_empty_state_shares": {"O": 0.04, "Si": 0.0, "Hf": 0.0, "Sn": 0.0, "Ce": 0.96}, "threshold_shift_V": 0.297, "largest_force_left_eV_per_angstrom": 0.107, "dopants": {"Ce": {"effective_coordination_number": 4.29, "oxygen_bond_angstrom": 2.215, "share_of_its_oxygens_on_Si": 0.9, "share_of_its_oxygens_on_Hf": 0.1}, "Sn": {"effective_coordination_number": 5.15, "oxygen_bond_angstrom": 2.037, "share_of_its_oxygens_on_Si": 0.35, "share_of_its_oxygens_on_Hf": 0.65}}, "Si_O_Si_bridges": 39, "oxygens_on_one_Si": 18, "O_O_bonds": 0}, "structure_from_the_learned_potentials": {"cell_angstrom": [10.5, 10.5, 30.0], "elements": "O O O Si O O O Si Si Si O O O O Si O O O O O O O O O O Si Si O O O Si Si O Si O O Si O O O Si Si Si O Si O O Si O O O O O O O O Si O Si O O Si Si O Si O Si Si O Si O O O Hf O O Hf O O Hf O O O Hf O O Hf Hf Hf O O Hf Hf O O O Hf Hf O O O O O O O Hf O Hf Hf Hf O O O O O O O Hf O O Hf O O Hf O Hf O O O Hf Hf O Hf O O O O O O O O Hf Hf O O Sn O O O Ce O O O O O Sn Sn Sn O Ce O O O Sn O O Sn O", "tags": "100111011010110110000010100110101110001000001010011100100010110000110111221221111112122221112211212222122111121212221111221121111111212112222121111111111111111111111111", "positions_angstrom": [[8.491, 1.787, 10.454], [8.244, 7.063, 5.391], [1.873, 1.411, 7.211], [1.089, 5.886, 11.656], [9.998, 5.624, 11.4], [2.09, 6.093, 10.383], [1.326, 9.439, 7.48], [8.356, 5.343, 11.283], [9.812, 2.572, 9.885], [7.905, 9.722, 8.687], [7.77, 3.872, 11.743], [9.821, 8.393, 6.67], [5.901, 6.509, 16.902], [8.395, 5.535, 15.675], [4.308, 3.884, 6.6], [2.143, 4.756, 12.429], [6.111, 2.893, 9.887], [9.495, 9.501, 9.016], [7.973, 9.884, 5.476], [5.726, 4.216, 5.876], [7.394, 2.097, 5.744], [3.8, 10.243, 7.705], [8.713, 1.126, 17.999], [7.485, 3.846, 7.793], [7.685, 5.806, 9.818], [7.238, 3.66, 6.18], [0.405, 1.994, 6.96], [0.525, 2.623, 10.969], [4.753, 5.944, 12.393], [1.698, 5.361, 7.947], [6.048, 6.969, 12.508], [2.68, 9.256, 8.327], [3.91, 3.965, 10.756], [0.749, 8.17, 13.705], [4.509, 3.598, 13.288], [7.784, 0.582, 7.806], [1.443, 4.853, 6.416], [3.001, 4.612, 5.905], [4.352, 10.331, 13.332], [8.394, 4.509, 5.402], [8.338, 4.94, 8.651], [3.43, 1.327, 7.6], [1.965, 6.646, 8.886], [0.536, 7.417, 8.943], [3.524, 9.512, 14.545], [4.382, 4.26, 8.204], [9.377, 4.103, 9.571], [0.031, 8.687, 8.072], [7.431, 8.528, 7.648], [2.948, 9.615, 9.924], [0.194, 7.254, 14.942], [4.335, 8.371, 15.286], [0.649, 3.451, 6.323], [0.347, 5.81, 5.613], [6.81, 9.878, 9.862], [4.195, 2.248, 6.513], [9.213, 5.822, 5.928], [9.158, 5.789, 7.555], [2.409, 3.07, 15.681], [9.852, 1.128, 6.08], [1.151, 7.236, 12.482], [3.846, 4.627, 12.224], [8.248, 0.815, 6.252], [3.086, 7.684, 8.267], [8.273, 8.459, 6.233], [10.147, 2.132, 8.355], [9.824, 0.057, 14.299], [4.596, 3.278, 9.489], [3.798, 1.894, 9.072], [7.148, 2.486, 11.108], [10.059, 9.216, 13.39], [5.514, 8.172, 11.542], [8.994, 1.11, 22.333], [5.071, 9.947, 23.034], [9.587, 5.818, 20.736], [3.797, 2.804, 24.231], [5.27, 6.268, 22.721], [4.256, 7.917, 18.618], [9.37, 7.971, 21.946], [2.659, 4.093, 20.368], [1.105, 4.082, 18.993], [1.718, 6.379, 20.423], [6.303, 4.023, 18.058], [2.69, 7.83, 23.977], [9.65, 3.214, 16.346], [0.902, 4.48, 22.538], [5.164, 2.734, 22.691], [7.624, 1.068, 23.869], [0.232, 6.476, 22.521], [3.251, 0.252, 15.572], [3.94, 2.48, 20.059], [7.855, 1.057, 19.93], [2.45, 4.483, 23.84], [3.251, 9.785, 24.426], [8.801, 3.913, 22.125], [7.029, 7.147, 21.711], [10.332, 2.678, 22.798], [2.555, 0.786, 20.302], [5.869, 8.216, 23.523], [6.719, 6.055, 24.218], [3.656, 4.387, 22.195], [6.184, 4.453, 22.314], [4.584, 6.35, 20.644], [8.584, 9.588, 23.831], [0.996, 8.425, 23.068], [8.046, 4.285, 20.238], [6.739, 2.259, 15.959], [5.173, 9.794, 18.637], [5.321, 5.989, 18.719], [7.845, 7.689, 23.392], [6.92, 9.232, 19.425], [8.993, 2.737, 24.35], [3.531, 0.605, 18.321], [1.319, 2.813, 24.403], [1.42, 6.239, 24.282], [0.974, 0.821, 22.862], [4.356, 9.791, 20.548], [8.216, 7.884, 20.148], [9.046, 9.929, 20.532], [1.421, 8.878, 17.52], [10.081, 9.918, 22.269], [3.724, 7.857, 22.319], [5.932, 9.935, 16.646], [4.778, 2.656, 18.183], [6.008, 0.124, 24.609], [6.263, 8.014, 15.788], [9.653, 7.687, 18.756], [9.34, 2.463, 20.017], [2.373, 2.428, 14.154], [3.156, 7.972, 20.351], [10.368, 2.586, 18.228], [1.046, 1.005, 18.854], [7.756, 4.381, 23.716], [6.119, 1.162, 18.679], [6.287, 1.006, 22.304], [1.76, 9.468, 20.706], [6.849, 2.744, 20.531], [6.518, 2.82, 24.199], [9.149, 6.113, 23.728], [3.674, 1.008, 22.355], [3.875, 6.096, 24.24], [10.2, 8.212, 16.79], [2.549, 1.204, 24.002], [1.643, 2.474, 21.097], [10.424, 1.263, 13.471], [0.81, 2.886, 12.942], [7.18, 6.087, 19.487], [2.099, 8.983, 14.02], [0.036, 10.229, 15.783], [4.938, 10.003, 10.9], [6.4, 7.556, 13.941], [9.035, 4.408, 18.447], [3.877, 4.527, 18.709], [8.239, 8.81, 16.482], [6.25, 1.562, 12.111], [7.692, 0.395, 16.467], [1.866, 0.221, 17.056], [7.772, 3.971, 16.681], [3.953, 2.862, 16.245], [5.025, 1.83, 14.191], [0.335, 6.225, 17.117], [10.251, 4.354, 13.639], [7.512, 6.364, 12.182], [0.144, 5.876, 19.044], [8.242, 0.33, 14.574], [1.833, 4.551, 15.642], [10.392, 5.094, 15.466], [1.481, 2.178, 16.698]]}, "structure_after_r2SCAN": {"cell_angstrom": [10.5, 10.5, 30.0], "elements": "O O O Si O O O Si Si Si O O O O Si O O O O O O O O O O Si Si O O O Si Si O Si O O Si O O O Si Si Si O Si O O Si O O O O O O O O Si O Si O O Si Si O Si O Si Si O Si O O O Hf O O Hf O O Hf O O O Hf O O Hf Hf Hf O O Hf Hf O O O Hf Hf O O O O O O O Hf O Hf Hf Hf O O O O O O O Hf O O Hf O O Hf O Hf O O O Hf Hf O Hf O O O O O O O O Hf Hf O O Sn O O O Ce O O O O O Sn Sn Sn O Ce O O O Sn O O Sn O", "tags": "100111011010110110000010100110101110001000001010011100100010110000110111221221111112122221112211212222122111121212221111221121111111212112222121111111111111111111111111", "positions_angstrom": [[8.392, 1.822, 10.376], [8.244, 7.063, 5.391], [1.873, 1.411, 7.211], [0.879, 5.98, 11.641], [9.795, 5.656, 11.42], [1.977, 6.172, 10.433], [1.326, 9.439, 7.48], [8.152, 5.366, 11.321], [9.746, 2.583, 9.858], [7.905, 9.722, 8.687], [7.661, 3.85, 11.746], [9.821, 8.393, 6.67], [5.137, 6.592, 16.882], [7.772, 5.65, 15.571], [4.308, 3.884, 6.6], [1.857, 4.799, 12.422], [6.037, 3.052, 9.876], [9.495, 9.501, 9.016], [7.973, 9.884, 5.476], [5.726, 4.216, 5.876], [7.394, 2.097, 5.744], [3.8, 10.243, 7.705], [7.843, 1.31, 17.944], [7.485, 3.846, 7.793], [7.611, 5.776, 9.805], [7.238, 3.66, 6.18], [0.405, 1.994, 6.96], [0.393, 2.59, 11.021], [4.481, 5.927, 12.31], [1.698, 5.361, 7.947], [5.758, 6.951, 12.522], [2.68, 9.256, 8.327], [3.683, 3.939, 10.725], [0.211, 8.241, 13.674], [4.124, 3.563, 13.276], [7.784, 0.582, 7.806], [1.443, 4.853, 6.416], [3.001, 4.612, 5.905], [3.801, 10.498, 13.506], [8.394, 4.509, 5.402], [8.338, 4.94, 8.651], [3.43, 1.327, 7.6], [1.965, 6.646, 8.886], [0.536, 7.417, 8.943], [2.917, 9.596, 14.594], [4.382, 4.26, 8.204], [9.403, 4.123, 9.539], [0.031, 8.687, 8.072], [7.431, 8.528, 7.648], [2.928, 9.644, 9.914], [-0.384, 7.349, 14.915], [3.718, 8.371, 15.206], [0.649, 3.451, 6.323], [0.347, 5.81, 5.613], [6.801, 9.834, 9.856], [4.195, 2.248, 6.513], [9.213, 5.822, 5.928], [9.158, 5.789, 7.555], [1.796, 3.226, 15.851], [9.852, 1.128, 6.08], [0.816, 7.317, 12.51], [3.556, 4.616, 12.184], [8.248, 0.815, 6.252], [3.086, 7.684, 8.267], [8.273, 8.459, 6.233], [10.147, 2.132, 8.355], [9.292, 0.146, 14.225], [4.506, 3.312, 9.503], [3.798, 1.894, 9.072], [7.04, 2.485, 11.04], [9.512, 9.284, 13.331], [5.323, 8.258, 11.662], [7.727, 1.24, 22.264], [3.804, 10.076, 22.965], [8.445, 5.973, 20.649], [2.53, 2.934, 24.162], [4.003, 6.397, 22.652], [3.078, 7.991, 18.459], [8.138, 8.107, 21.894], [1.744, 4.264, 20.24], [0.204, 4.268, 18.883], [0.6, 6.525, 20.388], [5.593, 4.037, 17.907], [1.423, 7.959, 23.908], [8.928, 3.346, 16.34], [-0.365, 4.61, 22.469], [3.897, 2.864, 22.622], [6.357, 1.197, 23.8], [-1.034, 6.606, 22.452], [2.596, 0.235, 15.739], [3.135, 2.649, 20.302], [6.977, 1.255, 19.853], [1.183, 4.613, 23.771], [1.984, 9.914, 24.357], [7.518, 4.027, 22.038], [5.8, 7.303, 21.626], [9.065, 2.808, 22.729], [1.592, 0.937, 20.255], [4.602, 8.345, 23.454], [5.452, 6.184, 24.149], [2.389, 4.517, 22.126], [4.917, 4.582, 22.245], [3.388, 6.466, 20.546], [7.317, 9.718, 23.762], [-0.271, 8.554, 22.999], [7.016, 4.406, 20.071], [6.134, 2.364, 15.779], [4.166, 9.784, 18.469], [4.267, 6.236, 18.623], [6.578, 7.818, 23.323], [5.71, 8.678, 18.926], [7.726, 2.867, 24.282], [2.659, 0.841, 18.379], [0.052, 2.943, 24.334], [0.153, 6.368, 24.213], [-0.293, 0.951, 22.794], [3.387, 9.818, 20.437], [7.105, 7.839, 20.04], [7.713, 9.974, 20.438], [0.587, 9.01, 17.645], [8.814, 10.047, 22.2], [2.457, 7.987, 22.25], [5.211, 10.137, 16.432], [4.166, 2.725, 18.531], [4.741, 0.254, 24.54], [5.621, 8.076, 15.776], [8.645, 7.764, 18.669], [8.423, 2.652, 20.032], [1.913, 2.594, 14.311], [2.011, 8.121, 20.232], [9.543, 2.715, 18.209], [0.093, 1.079, 18.763], [6.489, 4.51, 23.647], [5.292, 0.972, 18.72], [5.02, 1.135, 22.235], [0.734, 9.665, 20.653], [5.73, 2.893, 20.183], [5.251, 2.949, 24.13], [7.882, 6.243, 23.659], [2.407, 1.137, 22.286], [2.608, 6.225, 24.171], [9.466, 8.298, 16.765], [1.282, 1.333, 23.933], [0.681, 2.643, 20.888], [10.044, 1.333, 13.503], [0.423, 2.97, 12.97], [6.062, 6.077, 19.495], [1.478, 9.156, 14.053], [-0.607, 10.3, 15.761], [4.936, 10.121, 10.885], [5.955, 7.385, 14.038], [8.155, 4.582, 18.38], [3.088, 4.574, 18.679], [7.545, 8.952, 16.378], [6.096, 1.44, 11.847], [7.026, 0.489, 16.313], [1.044, 0.34, 17.043], [7.037, 4.127, 16.552], [3.314, 2.918, 16.435], [4.268, 1.899, 14.535], [-0.426, 6.358, 17.118], [9.82, 4.393, 13.671], [7.234, 6.366, 12.184], [-0.858, 5.997, 19.002], [7.724, 0.483, 14.471], [1.24, 4.711, 15.787], [9.788, 5.2, 15.46], [0.742, 2.316, 16.706]]}, "run_times": ["melt and quench of 2 cells with the learned potential PET-MAD, 64 runs (168 atoms): 2,030 to 7,468 s each on 4 vCPUs (AMD EPYC, Intel Xeon).", "r²SCAN relaxation, 128 runs (168 atoms): 374 to 7,427 s each on 16 vCPUs (AMD EPYC, Intel Xeon).", "HSE06 single point, 3 runs (168 atoms): 549 to 1,929 s each on 16 vCPUs (AMD EPYC, Intel Xeon)."]}